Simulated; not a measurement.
{"formula": "La2Ti2O7", "space_group": "Cmc2_1", "property": "thermal expansion", "method": {"name": "harmonic phonons by finite displacements in r²SCAN", "program": "Our DFT code for the forces and phonopy 4.13 for the interpolation, with our own scripts for the force constants and sums", "known_error": "In our tests of r²SCAN, 11 of 136 crystals with a measured structure had an imaginary mode, and in 7 crystals whose lowest mode was at 20i to 73i cm⁻¹, VASP's lay within 9 cm⁻¹ of it."}, "notes": ["Wavevectors q are in the reciprocal axes of the conventional cell.", "The remaining notes are on the crystal's structure and ground state.", "A real form can lie above another if it is made at high pressure or temperature. DFT can also misrank two forms, as r²SCAN puts rutile above anatase, and hcp Co above bcc.", "In a wide-gap oxide of Ti, V, Nb, Ta, Mo or W, the gap in r²SCAN is typically 0 to 15% below the measured edge of absorption, by our tests."], "caution": "The crystal's structure or ground state is in some doubt; see the notes after the results.", "values": {"mean_linear_expansion_at_300_K_1e-6_per_K": null}, "structure": {"cell": {"a": 3.909, "b": 25.591, "c": 5.581}, "sites": [["La", "4a", 0, 0.0525, 0], ["La", "4a", 0, 0.2022, 0.4169], ["Ti", "4a", 0, 0.337, 0.458], ["Ti", "4a", 0, 0.4392, 0.9972], ["O", "4a", 0, 0.0497, 0.527], ["O", "4a", 0, 0.1536, 0.9998], ["O", "4a", 0, 0.2805, 0.6734], ["O", "4a", 0, 0.2975, 0.1935], ["O", "4a", 0, 0.383, 0.8089], ["O", "4a", 0, 0.4077, 0.3166], ["O", "4a", 0, 0.4889, 0.7369]], "relaxed_in": "r²SCAN", "starting_structure": "a measured one from the Crystallography Open Database"}, "ground_state": {"method": "r²SCAN", "program": "our DFT code", "energy_above_hull_meV_per_atom": 7, "magnetic_order": "none"}, "notes_on_the_results": {"notes": ["No expansion was calculated, since the quasi-harmonic approximation needs every phonon to be real.", "There are imaginary modes at 2 of the 6 wavevectors that were calculated. The lowest calculated mode is 91i cm⁻¹ at q = (1/2, 1/2, 0). It has 85% of its kinetic energy on O and 15% on La. O moves furthest. So the crystal would distort at 0 K, unless zero-point motion prevents it. Heat can make such a structure stable, which harmonic phonons can't show.", "The remaining notes are on the crystal's structure and ground state.", "The crystal lies 7 meV per atom above another structure of this formula, a measured one (COD 1001022) in space group P2_1."]}, "run_times": {"this_property": ["Our DFT code, r²SCAN single point (22 atoms, 120 k-points): 54 s on 4 vCPUs (AMD EPYC).", "Our DFT code, r²SCAN single point, 176 runs: from 15 s (22 atoms, 120 k-points) to 91 s (44 atoms, 60 k-points) on 16 vCPUs (AMD EPYC), summing to 2.1 h.", "Our DFT code, r²SCAN DFPT permittivity and Born charges with their ground state (22 atoms, 40 k-points, further k-points of its own for the field's response): 46 s on 4 vCPUs (AMD EPYC).", "phonopy, phonon spectrum and thermal properties from given force constants (22 atoms): 15 s on 4 vCPUs (Intel Xeon).", "phonopy, phonon density of states from given force constants (22 atoms): 3 s on 4 vCPUs (AMD EPYC).", "Together these used 34 vCPU-hours."]}}